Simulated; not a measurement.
{"formula": "CaFeSi2O6", "space_group": "C2/c", "property": "vacancy", "of": {"defect": "Ca vacancy", "charge": 0}, "method": {"name": "r²SCAN+U (U = 2.5 eV on Fe) supercell, relaxed in a fixed cell", "program": "dft", "known_error": ""}, "notes": ["Only the neutral defect was calculated, though in a crystal with a gap a charged one may cost less.", "The remaining notes are on the crystal's structure and ground state.", "In our tests on oxides, the gap in r²SCAN with a U missed measured ones by 0.5 eV on average, and was about as often too wide as too narrow.", "r²SCAN+U can choose the wrong magnetic order, or give one to a crystal that really has none."], "values": {"formation_energy_with_its_atom_put_in_its_element_eV": null, "element_as": null, "change_of_net_moment_muB": null}, "structure": {"cell": {"a": 9.848, "b": 9.034, "c": 5.256, "beta": 104.67}, "sites": [["Ca", "4e", 0, 0.1999, 0.25], ["Fe", "4e", 0, 0.5912, 0.25], ["Si", "8f", 0.2117, 0.0926, 0.7658], ["O", "8f", 0.1199, 0.4085, 0.1546], ["O", "8f", 0.1359, 0.2461, 0.6751], ["O", "8f", 0.1499, 0.0197, 0.006]], "relaxed_in": "r²SCAN+U (U = 2.5 eV on Fe)", "starting_structure": "a measured one from the Crystallography Open Database"}, "ground_state": {"method": "r²SCAN+U", "program": "dft", "energy_above_hull_meV_per_atom": 0, "magnetic_order": "antiferromagnetic"}, "notes_on_the_results": {"notes": ["Its energy isn't settled. It changes how the orbitals are filled over 5.0 Å away, so the supercell has left the crystal's state. In a supercell of 120 atoms that repeats every 10.5 Å, the calculation gave 5.71 eV for the vacancy, against fcc Ca (space group Fm-3m). The vacancy is set against the supercell relaxed without it, which lies 0.07 eV under the undistorted crystal. The cell's net moment changed by 2.00 μB. A lone vacancy's energy in this crystal may be very different, so nothing here counts as a value. A learned potential (PET-OMat) gave DFT its first guess. Two further starting structures for DFT had a new bond between two of the vacancy's anions. Those gave no clearly lower form."]}, "run_times": {"this_property": ["The learned potential PET-OMat, relaxations of a supercell with a vacancy (119 atoms, 1 defect position): 1.8 min on 16 vCPUs (Intel Xeon).", "r²SCAN+U relaxation in a fixed cell, 10 runs (4 k-points, spin-polarised): from 2.2 min (120 atoms, 6 steps) to 8.2 min (119 atoms, 17 steps) on 16 vCPUs (AMD EPYC), summing to 53 min.", "r²SCAN+U single point (40 atoms, 12 k-points, spin-polarised): 23 s on 4 vCPUs (AMD EPYC).", "r²SCAN+U single point, 3 runs (spin-polarised): from 43 s (40 atoms, 36 k-points) to 3.3 min (120 atoms, 12 k-points) on 16 vCPUs (AMD EPYC), summing to 6.0 min.", "Together these used 16 vCPU-hours.", "Its runs, timed or not, include those on the perfect crystal, but not any shared ones behind its element's energy."]}}